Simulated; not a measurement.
{"formula": "Gd2YMg3RhIr2", "space_group": "Amm2", "property": "Bader charges", "method": {"name": "r²SCAN, with Bader's analysis of the density", "program": "our DFT code", "known_error": "In our tests on over 100 crystals, our DFT code's and VASP's mean charges of an element differed by 0.01 e in the median, and by about 0.3 e at most, in perchlorates, where our DFT code's match a calculation with all the electrons."}, "notes": ["A Bader charge is not an oxidation state: in a salt it's usually smaller, and in an alloy it also counts how the atoms share the space.", "Our own script averages the atoms' charges, and gives any maximum of the density on a bond between two like atoms of a non-metal or metalloid to those atoms.", "Electrons between the atoms, as in an electride, count as an atom's unless the density has a maximum there.", "The values leave out spin–orbit coupling.", "The remaining notes are on the crystal's structure and ground state.", "r²SCAN can choose the wrong magnetic order in a metal."], "structure": {"cell": {"a": 4.058, "b": 12.606, "c": 7.262}, "sites": [["Gd", "4d", 0, 0.2069, 0], ["Y", "2a", 0, 0, 0.3809], ["Mg", "2b", 0.5, 0, 0.0371], ["Mg", "4e", 0.5, 0.121, 0.6712], ["Rh", "2a", 0, 0, 0.7929], ["Ir", "4e", 0.5, 0.1663, 0.2928]], "relaxed_in": "r²SCAN", "starting_structure": "a calculated one from the Open Quantum Materials Database"}, "values": {"mean_charges_e": {"Gd": 1.42, "Y": 1.62, "Mg": 1.44, "Rh": -3.28, "Ir": -2.75}, "mean_basin_volumes_Å3": {"Gd": 18.4, "Y": 16.0, "Mg": 6.9, "Rh": 39.9, "Ir": 36.2}}, "ground_state": {"method": "r²SCAN", "program": "our DFT code", "energy_above_hull_meV_per_atom": 0, "magnetic_order": "antiferromagnetic"}, "run_times": {"this_property": ["Our DFT code, r²SCAN single point with Bader charges (18 atoms, 240 k-points, spin-polarised): 1.8 min on 16 vCPUs (Intel Xeon)."]}}